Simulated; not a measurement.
{"formula": "YMnCrO6", "space_group": "P-31c", "property": "phonon spectrum", "method": {"name": "harmonic phonons by finite displacements in r²SCAN+U", "program": "Our DFT code for the forces and phonopy 4.13 for the interpolation, with our own scripts for the force constants and sums", "known_error": "In our tests of r²SCAN, 11 of 136 crystals with a measured structure had an imaginary mode, and in 7 crystals whose lowest mode was at 20i to 73i cm⁻¹, VASP's lay within 9 cm⁻¹ of it."}, "notes": ["The force constants are from frozen waves at 4 distinct wavevectors, on a superlattice that is at least 9 Å across.", "The LO–TO splitting is from Born charges and ε∞ found by perturbation theory in our DFT code with PBEsol+U, on the crystal as relaxed in PBEsol+U, with a U of 2.8 eV on Cr and 3.9 eV on Mn, so the longitudinal modes and the highest frequency are less sure than the rest.", "The zone's boundary is listed only where a wave doubles the cell.", "The dispersion's lines are in the reciprocal axes of the conventional cell, and run from Γ up to the wave that doubles the primitive cell. A point with * is interpolated, which is least sure for the lowest branches, and can make a real mode imaginary. At ζ = 0 the longitudinal modes have their shift for that direction. On a superlattice under 10 Å across, a low mode with * can be off by half or more, as one was in our test of HfVGe.", "A negative frequency is an imaginary one.", "The remaining notes are on the crystal's structure and ground state.", "In our tests on oxides, the gap in r²SCAN with a U missed measured ones by 0.5 eV on average, and was about as often too wide as too narrow.", "r²SCAN+U can choose the wrong magnetic order, or give one to a crystal that really has none."], "caution": "Some of these results are doubtful; see the notes after them.", "values": {"has_imaginary_modes": true, "most_imaginary_frequency_cm-1": -200, "most_imaginary_at": "M", "highest_frequency_cm-1": 743, "optical_frequencies_at_gamma_cm-1": [-123, -123, 103, 103, 134, 134, 145, 163, 179, 179, 212, 214, 224, 224, 224, 256, 256, 300, 310, 310, 325, 332, 332, 335, 346, 346, 363, 448, 448, 456, 456, 457, 457, 481, 481, 518, 519, 536, 536, 547, 547, 602, 602, 606, 631, 631, 647, 650, 681, 715, 743], "frequencies_at_zone_boundary_cm-1": {"M": [-200, -118, 19, 60, 93, 109, 112, 124, 147, 151, 162, 169, 186, 200, 211, 235, 244, 255, 257, 275, 289, 304, 314, 324, 341, 342, 376, 380, 398, 400, 407, 412, 420, 456, 475, 487, 522, 525, 529, 546, 568, 570, 574, 585, 591, 596, 603, 622, 652, 656, 662, 662, 683, 706], "L": [-159, -159, 66, 66, 102, 102, 116, 116, 128, 128, 172, 172, 195, 195, 222, 222, 251, 251, 272, 272, 294, 294, 316, 316, 343, 343, 384, 384, 395, 395, 408, 408, 443, 443, 480, 480, 521, 521, 544, 544, 558, 558, 570, 570, 595, 595, 626, 626, 655, 655, 662, 662, 692, 692], "A": [55, 55, 55, 55, 102, 102, 102, 102, 108, 108, 190, 190, 190, 190, 212, 212, 216, 216, 284, 284, 284, 284, 328, 328, 342, 342, 342, 342, 354, 354, 451, 451, 451, 451, 470, 470, 470, 470, 522, 522, 540, 540, 540, 540, 618, 618, 618, 618, 649, 649, 687, 687, 733, 733]}, "dispersion_cm-1": {"(ζ, 0, 0)": {"ζ = 0": [-123, -49, 0, 0, 0, 103, 103, 134, 136, 145, 163, 179, 190, 212, 214, 224, 224, 224, 256, 258, 300, 310, 310, 325, 332, 335, 346, 346, 361, 363, 448, 448, 456, 456, 457, 481, 481, 518, 519, 535, 536, 547, 547, 579, 602, 606, 606, 631, 631, 647, 650, 681, 715, 743], "ζ = 1/4*": [-153, -45, 36, 92, 101, 114, 126, 130, 142, 146, 149, 163, 169, 174, 210, 233, 235, 238, 256, 274, 287, 307, 323, 325, 328, 332, 337, 374, 378, 392, 426, 427, 440, 452, 470, 491, 514, 519, 520, 545, 549, 553, 554, 587, 589, 603, 616, 628, 641, 658, 658, 670, 707, 708], "ζ = 1/2": [-200, -118, 19, 60, 93, 109, 112, 124, 147, 151, 162, 169, 186, 200, 211, 235, 244, 255, 257, 275, 289, 304, 314, 324, 341, 342, 376, 380, 398, 400, 407, 412, 420, 456, 475, 487, 522, 525, 529, 546, 568, 570, 574, 585, 591, 596, 603, 622, 652, 656, 662, 662, 683, 706]}, "(ζ, ζ, 0)": {"ζ = 0": [-123, -49, 0, 0, 0, 103, 103, 134, 136, 145, 163, 179, 190, 212, 214, 224, 224, 224, 256, 258, 300, 310, 310, 325, 332, 335, 346, 346, 361, 363, 448, 448, 456, 456, 457, 481, 481, 518, 519, 535, 536, 547, 547, 579, 602, 606, 606, 631, 631, 647, 650, 681, 715, 743], "ζ = 1/3*": [-111, -111, -77, -71, 96, 96, 117, 117, 155, 160, 160, 172, 182, 182, 212, 220, 273, 273, 277, 277, 292, 292, 306, 306, 350, 364, 370, 370, 372, 395, 423, 427, 442, 442, 472, 481, 501, 501, 553, 553, 564, 565, 565, 568, 596, 596, 617, 617, 659, 659, 662, 662, 686, 708], "ζ = 1/2": [-200, -118, 19, 60, 93, 109, 112, 124, 147, 151, 162, 169, 186, 200, 211, 235, 244, 255, 257, 275, 289, 304, 314, 324, 341, 342, 376, 380, 398, 400, 407, 412, 420, 456, 475, 487, 522, 525, 529, 546, 568, 570, 574, 585, 591, 596, 603, 622, 652, 656, 662, 662, 683, 706]}, "(0, 0, ζ)": {"ζ = 0": [-123, -123, 0, 0, 0, 103, 103, 134, 134, 163, 179, 179, 192, 212, 216, 224, 224, 224, 256, 256, 310, 310, 325, 332, 332, 333, 335, 346, 346, 363, 448, 448, 456, 456, 457, 457, 481, 481, 518, 525, 536, 536, 547, 547, 602, 602, 631, 631, 647, 650, 677, 681, 715, 743], "ζ = 1/4*": [-85, -85, 33, 33, 58, 94, 94, 132, 132, 146, 181, 181, 199, 211, 211, 213, 216, 223, 266, 266, 301, 301, 324, 332, 336, 336, 343, 345, 345, 361, 449, 449, 453, 453, 462, 462, 478, 478, 519, 524, 537, 537, 544, 544, 607, 607, 627, 627, 648, 650, 682, 684, 721, 742], "ζ = 1/2": [55, 55, 55, 55, 102, 102, 102, 102, 108, 108, 190, 190, 190, 190, 212, 212, 216, 216, 284, 284, 284, 284, 328, 328, 342, 342, 342, 342, 354, 354, 451, 451, 451, 451, 470, 470, 470, 470, 522, 522, 540, 540, 540, 540, 618, 618, 618, 618, 649, 649, 687, 687, 733, 733]}}, "density_of_states": {"bin_width_cm-1": 40, "percent_of_modes": [1, 2, 5, 7, 6, 5, 6, 7, 6, 6, 5, 5, 5, 7, 5, 6, 8, 3, 0], "percent_imaginary": 4.4}, "mean_frequency_cm-1": null, "zero_point_energy_meV_per_atom": null, "vibrational_entropy_J_per_K_mol_atoms": null, "isochoric_heat_capacity_J_per_K_mol_atoms": null}, "structure": {"cell": {"a": 4.909, "c": 9.695}, "sites": [["Y", "2b", 0, 0, 0], ["Mn", "2c", "1/3", "2/3", 0.25], ["Cr", "2d", "2/3", "1/3", 0.25], ["O", "12i", 0.0032, 0.3726, 0.643]], "relaxed_in": "r²SCAN+U (U = 1.7 eV on Mn and 1 eV on Cr)", "starting_structure": "a calculated one from the Open Quantum Materials Database"}, "ground_state": {"method": "r²SCAN+U", "program": "our DFT code", "energy_above_hull_meV_per_atom": 91, "magnetic_order": "ferromagnetic"}, "notes_on_the_results": {"notes": ["There are imaginary modes at 3 of the 4 wavevectors that were calculated. The lowest calculated mode is 200i cm⁻¹ at M. It has 46% of its kinetic energy on O, 29% on Cr, 13% on Y and 12% on Mn. O moves furthest. So the crystal would distort at 0 K, unless zero-point motion prevents it. Heat can make such a structure stable, which harmonic phonons can't show.", "The optical frequencies at Γ are without the shift of the longitudinal modes, which takes none above the highest.", "The sums over the modes don't count as values, since they need every mode to be real. With every imaginary mode, which is 4.4% of all, taken as a real one of the same size, the sums over the zone give a mean frequency of 374 cm⁻¹, a zero-point energy of 69.5 meV per atom, and at 298 K an entropy of 18.7 and a heat capacity of 18.6 J/(K·mol of atoms).", "The forces are those of its calculated ferromagnetic order at 0 K."]}, "run_times": {"this_property": ["Our DFT code, r²SCAN+U single point, 48 runs (spin-polarised): from 24 s (18 atoms, 384 k-points) to 4.6 min (36 atoms, 192 k-points) on 16 vCPUs (AMD EPYC), summing to 2.3 h.", "Our DFT code, PBEsol+U single point, 13 runs (18 atoms, spin-polarised): from 9 s (32 k-points, light settings) to 30 s (256 k-points) on 4 vCPUs (AMD EPYC), summing to 3.7 min.", "Our DFT code, PBEsol+U search for the lowest filling of the orbitals, 2 runs (18 atoms, 18 k-points, spin-polarised, light settings): 7 to 31 s each on 4 vCPUs (AMD EPYC).", "Our DFT code, PBEsol+U relaxation (18 atoms, 108 k-points, spin-polarised, 5 steps): 13 s on 16 vCPUs (AMD EPYC).", "Our DFT code, PBEsol+U single point with band energies, 3 runs (18 atoms, 256 k-points, spin-polarised): from 12 s (bands at 47 k-points) to 17 s (bands at 74 k-points) on 16 vCPUs (AMD EPYC), summing to 43 s.", "Our DFT code, PBEsol+U DFPT permittivity and Born charges with their ground state (18 atoms, 256 k-points, further k-points of its own for the field's response, spin-polarised): 1.8 min on 16 vCPUs (AMD EPYC).", "phonopy, phonon spectrum and thermal properties from given force constants (18 atoms): 6 s on 4 vCPUs (AMD EPYC).", "phonopy, phonon density of states from given force constants (18 atoms): 3 s on 4 vCPUs (AMD EPYC).", "phonopy, phonon dispersion from given force constants (18 atoms): 1 s on 4 vCPUs (AMD EPYC).", "Together these used 38 vCPU-hours."]}}